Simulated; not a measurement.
{"formula": "Bi6Cr2O15", "space_group": "Ccc2", "property": "electronic permittivity and Born charges", "method": {"name": "HSE06 perturbation theory, with the ions held, on the structure from r²SCAN", "program": "dft", "known_error": "In our tests of HSE06 on 19 crystals without moments, the electronic permittivity was typically 2% from the measured one, and at worst 35% too low."}, "notes": ["The indices and the reflectance, at normal incidence, hold well below the gap and above the vibrations, and the polarisability is by Clausius and Mossotti's relation. A single permittivity is a mean over directions, and the single index and the reflectance follow from the mean electronic permittivity. The principal indices are listed lowest first, and the birefringence is their spread.", "Tensors have x along a and y in the plane of a and b, and a Born tensor is that of the atom at its site's listed position, with a row for each direction of the field. An element's sites are numbered in the structure's order.", "The structure's stability wasn't tested in HSE06.", "The values leave out spin–orbit coupling."], "values": {"electronic_permittivity": 4.54, "refractive_index": 2.13, "principal_refractive_indices": [2.078, 2.142, 2.172], "birefringence": 0.094, "reflectance_below_the_gap": 0.13, "electronic_polarisability_Å3_per_formula_unit": 47.5, "electronic_permittivity_tensor": [[4.32, 0, 0], [0, 4.59, 0], [0, 0, 4.72]], "born_charges_e": [{"site": "Bi1", "mean": 4.46, "tensor": [[4.18, -0.74, -0.25], [-0.85, 4.9, -0.16], [0.35, -0.06, 4.31]]}, {"site": "Bi2", "mean": 3.92, "tensor": [[3.78, -0.13, -0.22], [-0.32, 4.05, -0.42], [-0.02, -0.19, 3.93]]}, {"site": "Bi3", "mean": 4.26, "tensor": [[3.47, 1.25, 0.28], [0.61, 4.31, -0.06], [0.08, -0.19, 4.99]]}, {"site": "Cr", "mean": 3.7, "tensor": [[3.76, 0.63, -0.01], [1.24, 3.35, -0.09], [-0.02, 0, 4.0]]}, {"site": "O1", "mean": -2.4, "tensor": [[-2.35, -0.85, 0], [-0.89, -2.3, 0], [0, 0, -2.54]]}, {"site": "O2", "mean": -2.5, "tensor": [[-2.17, 0.74, 0.68], [0.75, -2.5, 0.35], [1.4, 0.02, -2.82]]}, {"site": "O3", "mean": -2.18, "tensor": [[-2.46, -2.12, 0.3], [-2.32, -3.19, 0.56], [0.2, 0.43, -0.9]]}, {"site": "O4", "mean": -1.28, "tensor": [[-1.34, 0.72, -0.11], [0.85, -2.01, -0.12], [-0.01, -0.06, -0.48]]}, {"site": "O5", "mean": -2.62, "tensor": [[-2.56, 0.81, 0.55], [0.72, -2.87, 0.7], [0.39, 0.4, -2.42]]}, {"site": "O6", "mean": -1.88, "tensor": [[-1.22, -0.2, 1.15], [-0.19, -0.98, 0.33], [1.19, 0.05, -3.44]]}, {"site": "O7", "mean": -2.06, "tensor": [[-2.19, -0.29, -1.76], [-0.42, -1.14, -0.85], [-1.54, -0.49, -2.86]]}, {"site": "O8", "mean": -2.63, "tensor": [[-2.07, 0.61, -0.23], [0.71, -2.79, -1.05], [0.12, -1.47, -3.03]]}]}, "structure": {"cell": {"a": 12.466, "b": 19.912, "c": 5.921}, "sites": [["Bi", "8d", 0.0993, 0.2015, -0.0005], ["Bi", "8d", 0.1081, 0.0642, 0.3989], ["Bi", "8d", 0.1817, 0.4326, 1], ["Cr", "8d", 0.131, 0.3378, 0.5285], ["O", "4a", 0, 0, 0.2231], ["O", "8d", 0.0104, 0.1568, 0.2768], ["O", "8d", 0.0493, 0.275, 0.5871], ["O", "8d", 0.0679, 0.4088, 0.5349], ["O", "8d", 0.1555, 0.097, 0.0517], ["O", "8d", 0.1867, 0.3279, 0.2794], ["O", "8d", 0.2245, 0.3408, 0.7301], ["O", "8d", 0.2478, 0.4982, 0.2642]], "relaxed_in": "r²SCAN", "starting_structure": "a calculated one from the Materials Project"}, "ground_state": {"method": "r²SCAN", "program": "dft", "energy_above_hull_meV_per_atom": 0, "magnetic_order": "none"}, "notes_on_the_results": {"notes": ["The remaining notes are on the crystal's structure and ground state.", "Without spin–orbit coupling, a wide gap in r²SCAN of an oxide of Bi is typically within about 10% of the measured edge of absorption."]}, "run_times": {"this_property": ["HSE06 single point (46 atoms, 9 k-points): 47 s on 16 vCPUs (Intel Xeon).", "HSE06 DFPT permittivity and Born charges with their ground state (46 atoms, 9 k-points, further k-points of its own for the field's response): 3.0 min on 32 vCPUs (Intel Xeon).", "Together these used 1.8 vCPU-hours."]}}